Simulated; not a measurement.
{"formula": "LiMn3Cl8", "space_group": "C2/m", "property": "electric field gradients and quadrupole couplings", "method": {"name": "r²SCAN+U+rVV10 (U = 1.7 eV on Mn)", "program": "dft", "known_error": "In our tests on 74 crystals, none a known magnet or with a U, 83 quadrupole couplings lay typically 10% from the measured ones, but small ones can be far off, and in four salts with nearly degenerate d orbitals Fe's Mössbauer splittings were mostly 1.6 to 3 times too large."}, "notes": ["The gradients are for atoms at rest. Vzz is the tensor's principal value of largest size. A coupling is the size of eQVzz/h, for the isotope's tabulated quadrupole moment Q (Stone, IAEA, INDC(NDS)-0833, 2021). A site's number counts its element's sites in the structure's order.", "The gradients are those of the magnetic state, whose order, uneven filling of the orbitals or slight distortion can give a site a gradient or an asymmetry that the structure's symmetry forbids. Where it makes a site's atoms differ, the largest is given. An NQR line leaves out the hyperfine field of that order, which would split it.", "The remaining notes are on the crystal's structure and ground state.", "r²SCAN+U+rVV10 can choose the wrong magnetic order, or give one to a crystal that really has none."], "caution": "Some of these results are doubtful; see the notes after them.", "values": {"sites": {"Li": {"Vzz_1e21_V_per_m2": -0.03}, "Mn1": {"Vzz_1e21_V_per_m2": -0.72, "asymmetry": 0.17, "isotope": "55Mn", "quadrupole_coupling_size_MHz": 5.75, "highest_NQR_line_MHz": 1.71}, "Mn2": {"Vzz_1e21_V_per_m2": -2.02, "asymmetry": 0.88, "isotope": "55Mn", "quadrupole_coupling_size_MHz": 16.1, "highest_NQR_line_MHz": 4.34}, "Cl1": {"Vzz_1e21_V_per_m2": -5.84, "asymmetry": 0.55, "Vzz_axis": "at 85° to its shortest bond (to Mn)", "isotope": "35Cl", "quadrupole_coupling_size_MHz": 11.5, "highest_NQR_line_MHz": 6.04}, "Cl2": {"Vzz_1e21_V_per_m2": -1.79, "asymmetry": 0.52, "Vzz_axis": "at 56° to its shortest bond (to Mn)", "isotope": "35Cl", "quadrupole_coupling_size_MHz": 3.53, "highest_NQR_line_MHz": 1.84}, "Cl3": {"Vzz_1e21_V_per_m2": 11.6, "asymmetry": 0.57, "Vzz_axis": "towards a neighbouring Mn", "isotope": "35Cl", "quadrupole_coupling_size_MHz": 23.0, "highest_NQR_line_MHz": 12.1}}}, "structure": {"cell": {"a": 12.719, "b": 7.19, "c": 7.03, "beta": 124.9}, "sites": [["Li", "2a", 0, 0, 0], ["Mn", "2b", 0, 0.5, 0], ["Mn", "4e", 0.25, 0.25, 0], ["Cl", "4i", 0.2418, 0, 0.2315], ["Cl", "4i", 0.2482, 0, 0.7472], ["Cl", "8j", 0.0031, 0.2673, 0.7664]], "relaxed_in": "r²SCAN+U+rVV10 (U = 1.7 eV on Mn)", "starting_structure": "a calculated one from the Alexandria database"}, "ground_state": {"method": "r²SCAN+U+rVV10", "program": "dft", "energy_above_hull_meV_per_atom": 11, "magnetic_order": "ferromagnetic", "kind_of_order_is_decided_in_this_method": false}, "notes_on_the_results": {"notes": ["By Löwdin's projections, Cl1's p orbital along the axis of Vzz holds 1.93 electrons, and the two across it 1.84 each on average; Cl2's p orbital along the axis of Vzz holds 1.88 electrons, and the two across it 1.86 each on average; Cl3's p orbital along the axis of Vzz holds 1.72 electrons, and the two across it 1.91 each on average. These counts move charge from anions to cations, so they compare only between sites with like neighbours, and to about 0.03 electron. In our tests an imbalance of under 0.2 electron followed the gradient poorly.", "At Li, Mn1 and Mn2, a coarser mesh of k-points may change the gradient by up to a quarter, or by 0.04 × 10²¹ V/m² where it is small.", "At Li the asymmetry comes out as 0.76, and 7Li's coupling and highest NQR line as 0.03 and 0.016 MHz. Only Vzz is given as a value, and it shows only that the gradient is near zero, since in a metal so small a one may be mostly the k-mesh's noise.", "Where the asymmetry is near 1, Vzz's sign and axis say little.", "The remaining notes are on the crystal's structure and ground state.", "The magnetic order is undecided, since the lowest states are too close to rank with confidence.", "The electrons with a U may settle in several states, and this is the lowest that a search found in this cell.", "The ground state's Fermi level lies about 0.4 eV below a gap of about 2.6 eV, with 1 hole between them for every 12 atoms.", "The crystal comes out as a metal with its U, which suits insulators: a U favours moments, and an order of charges or orbitals that would open a gap can be missed."]}, "run_times": {"this_property": ["r²SCAN+U+rVV10 single point with electric field gradients, 2 runs (12 atoms, spin-polarised): 47 s (7×7×7 k-mesh) and 1.8 min (9×9×9 k-mesh) on 16 vCPUs (Intel Xeon).", "r²SCAN+U+rVV10 single point (12 atoms, 384 k-points, spin-polarised): 43 s on 16 vCPUs (AMD EPYC).", "Together these used 53 vCPU-minutes."]}}